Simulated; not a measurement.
{"material": "amorphous La₂Si₂O₇", "defect": "interstitial Pt", "method": "These results are calculated by density functional theory, in the hybrid HSE06 unless a key names another functional. The film is modelled by 6 periodic cells, with no surface, which were chosen from 8 for a low energy, a wide gap and few dangling bonds. First the learned potential PET-MAD-S 1.6 quenched them from the melt at about 70 K/ps, with springs to keep hot anions from pairing. r²SCAN then aged each by keeping whichever of over 100 local disturbances lowered it, and r²SCAN+rVV10 relaxed it to zero stress. Plain r²SCAN then relaxed its atoms once more. Each site is a random hollow of a cell. The film only relaxes about the defect, and isn't melted or annealed with it, so an impurity that was there during growth may be bonded otherwise. The search can move the defect by a bond or more, and to another place at each charge. Our plane-wave PAW DFT code relaxed each charge at fixed volume and spin, first in r²SCAN (500 eV) from distorted starts and from the neighbouring charges' structures, and then in HSE06 (450 eV) from the best of those, and at some sites also from the bond that two holes make in the cell with nothing added, at Γ. Spin–orbit coupling and zero-point motion are left out. Charged cells have Kumagai and Oba's correction, and vertical levels that of Gake et al., both in our own code, with the film's dielectric constants from perturbation theory in r²SCAN, at Γ in one to three of its cells. A carrier that is trapped away from the defect gets a point charge of its own, even in a neutral cell. Where such a neutral has one pair and no spin, the defect's point charge is shifted by the dipole of the ions' moves. With a distant carrier the correction is rough, and can be off by more than the error stated below.", "known_error": "In our tests, mostly on vacancies, H and main-group guests in oxides and nitrides, a site's thermodynamic level in HSE06 moved by 0.05 eV in VASP at the same structures (root mean square), by 0.2 in a cell four times as large, and by 0.2 with 60% more starts, which moved a mean of six sites by 0.1. Most hardly moved, and a few by 1 eV or more. Those starts moved HSE06's vertical levels by 0.4 eV, and formation energies in both HSE06 and r²SCAN by 0.2, apart from two sites in Si₃N₄. Where we compared them, HSE06's gaps of such cells lay from about 1.5 eV under measured ones (SiO₂ and AlN) to about 1 over (Nb₂O₅), so whether a level near an edge is in a real film's gap isn't settled.", "check_against_measurements": "In HSE06, eleven vertical levels in amorphous oxides were 0.9 eV from measured absorption, photoemission and detrapping energies (root mean square), which misses our bar of 0.6, though an absorption also has the attraction that these leave out. The error in a change was 1.2 eV, against 2.1 for predicting none. HSE06's thermodynamic levels in two silicate glasses failed against redox potentials in melts: under 80% of pairs were in order, and changes were worse than predicting none. A melt compensates each charge and these cells don't, and the errors follow the defect's charge, by about 1 eV for each unit.", "definitions": "A level is the Fermi level at which two relaxed charges are equal in energy, whatever barrier lies between them. A vertical level keeps the atoms of its first charge, and has no attraction between electron and hole. Each method's edges are its own highest filled and lowest empty levels of the same cell with nothing added. They can be tail states, and they and the film's own traps can lie on the miscoordinated atoms that a fast quench leaves. U is the level at which a charge gains an electron less that at which it loses one. It is given only at sites where every carrier is on or beside the defect, and the spin on the Pt changes in both steps with no bond between anions made or broken, so its mean needn't be the difference of the mean levels. A carrier counts as spread if under about half of it lies in a sphere of 15 atoms' volume. So small a cell can't hold a shallow, hydrogen-like state. A state with no unpaired electron is spin-restricted. Each method has its own state of each charge, which is the lowest that it found before any correction, except that one with a spread carrier has to be 0.7 eV lower to count, and one with a carrier trapped elsewhere 0.5 eV. Charges that weren't tried can be lower, as the film itself can trap further carriers. A bond is any contact within 0.45 Å of the covalent radii's sum that no third atom bridges at over 80°. But two cations, or two anions, that have two N or O neighbours in common count as bonded only if they share a filled orbital near the gap. Formation energies have the Fermi level at the method's own valence edge, and exchange atoms with fcc Pt. They leave out what the glass itself gained, where undoing the defect shows a gain. If the Pt held all the change, its formal valence would be the charge. An atom's spin or share is that in its Voronoi cell. Where a state lists contacts between the film's cations, two that have an N or O neighbour in common appear only if they share a filled orbital near the gap. A real bond can be missing from that list.", "charges_tried": ["+4", "+3", "+2", "+1", "0", "−1"], "site": "5 of 6", "place_angstrom": [10.09, 1.25, 4.97], "the_host_cells_atoms_by_number_of_bonds_in_r2scan": {"La": {"7": 4, "8": 13, "9": 3}, "O": {"2": 2, "3": 37, "4": 31}, "Si": {"4": 20}}, "structure_before_relaxing_made_from_the_r2scan_host": {"lattice_angstrom": [[11.786, 0.058, 0.11], [0.051, 11.281, -0.24], [0.107, -0.241, 11.636]], "positions_angstrom": {"La1": [4.78, 4.21, 3.66], "La2": [4.64, 8.33, 8.77], "La3": [4.33, 10.48, 3.99], "La4": [0.31, 7.92, 4.21], "La5": [5.18, 3.74, 9.41], "La6": [7.48, 11.22, 8.01], "La7": [5.59, -0.11, 11.48], "La8": [0.71, 4.44, 2.29], "La9": [8.58, 6.7, 8.09], "La10": [9.68, 0.58, 11.57], "La11": [11.52, 8.8, 8.54], "La12": [2.45, 5.19, 6.98], "La13": [11.77, 4.0, 9.86], "La14": [10.41, 7.96, 0.88], "La15": [6.3, 6.34, 0.72], "La16": [2.99, 0.35, 8.51], "La17": [12.07, 11.17, 2.31], "La18": [8.87, 5.41, 3.88], "La19": [8.49, 3.2, 6.7], "La20": [7.99, 10.57, 2.6], "O21": [4.79, 10.36, 1.65], "O22": [6.49, 4.02, 1.76], "O23": [2.78, 7.4, 10.29], "O24": [6.23, 8.9, 3.96], "O25": [8.56, 5.87, 1.37], "O26": [8.06, 9.65, 6.59], "O27": [0.55, 6.13, 5.84], "O28": [2.44, 9.76, 0.33], "O29": [11.92, 0.78, 7.49], "O30": [6.97, 8.13, 9.32], "O31": [4.5, 5.45, 10.89], "O32": [4.48, 1.74, 5.13], "O33": [2.77, 1.44, 0.52], "O34": [9.53, 3.14, 4.54], "O35": [11.97, 8.89, 2.26], "O36": [10.41, 8.49, 6.34], "O37": [2.8, 3.29, 2.46], "O38": [3.59, 2.59, 7.53], "O39": [2.21, 9.66, 9.34], "O40": [0.2, 4.15, 7.41], "O41": [1.77, 1.69, 9.85], "O42": [11.02, 6.5, 8.27], "O43": [6.56, 6.21, 3.85], "O44": [0.2, 0.73, 0.2], "O45": [4.75, 5.94, 8.18], "O46": [3.5, 8.15, 1.96], "O47": [9.35, 1.18, 7.39], "O48": [9.44, 8.17, 9.94], "O49": [12.16, 8.43, 10.85], "O50": [7.64, 8.42, 0.37], "O51": [4.57, 5.13, 5.78], "O52": [6.71, 3.13, 4.75], "O53": [9.6, 1.11, 2.65], "O54": [2.24, 4.91, 9.64], "O55": [4.41, 5.82, 2.05], "O56": [9.76, 5.34, 6.28], "O57": [11.77, 2.39, 3.24], "O58": [9.77, 10.25, 0.97], "O59": [2.67, 7.62, 7.2], "O60": [8.24, 7.52, 5.2], "O61": [10.84, 5.45, 0.23], "O62": [4.05, 9.81, 6.74], "O63": [7.81, 10.37, 10.43], "O64": [10.66, 1.94, 9.59], "O65": [0.79, 3.28, 0.23], "O66": [5.9, 7.36, 6.23], "O67": [2.18, 6.11, 0.66], "O68": [10.77, 6.39, 3.15], "O69": [6.58, 1.52, 6.77], "O70": [6.47, 0.42, 4.32], "O71": [4.89, 1.89, 2.09], "O72": [7.13, 4.95, 10.31], "O73": [6.96, 5.07, 7.14], "O74": [2.68, 8.84, 4.7], "O75": [7.47, 2.58, 9.24], "O76": [2.68, 0.6, 3.01], "O77": [1.42, 9.88, 6.72], "O78": [2.5, 3.5, 5.28], "O79": [9.9, 3.74, 2.1], "O80": [10.26, 10.76, 8.91], "O81": [7.21, 1.38, 1.05], "O82": [5.1, -0.34, 9.29], "O83": [2.03, 6.26, 3.23], "O84": [5.51, 2.39, 11.3], "O85": [0.24, 10.82, 4.57], "O86": [9.04, 3.42, 11.34], "O87": [2.29, 0.83, 6.03], "O88": [9.29, 4.47, 8.9], "O89": [9.38, 9.58, 4.1], "O90": [4.91, 8.66, 11.22], "Si91": [6.12, 2.6, 1.15], "Si92": [6.63, 7.56, 4.73], "Si93": [2.94, 5.83, 10.77], "Si94": [0.93, 11.26, 5.9], "Si95": [3.02, 6.6, 2.03], "Si96": [10.56, 0.88, 8.4], "Si97": [10.17, 2.49, 3.23], "Si98": [5.58, 5.83, 6.78], "Si99": [6.15, 1.7, 5.23], "Si100": [3.16, 2.26, 5.98], "Si101": [2.76, 8.93, 6.3], "Si102": [3.22, 1.8, 2.07], "Si103": [3.91, 9.25, 0.87], "Si104": [1.92, 8.78, 10.65], "Si105": [1.44, 1.59, 11.42], "Si106": [9.08, 8.95, 5.56], "Si107": [8.24, 3.81, 9.94], "Si108": [8.0, 8.72, 10.49], "Si109": [11.24, 5.53, 6.93], "Si110": [9.53, 4.71, 0.82], "Pt111": [10.09, 1.25, 4.97]}}, "gap_in_hse06_ev": 5.53, "gap_in_r2scan_ev": 4.51, "levels": [{"charges": "+4/+3", "above_valence_edge_in_hse06_ev": 1.21, "below_conduction_edge_in_hse06_ev": 4.32, "above_valence_edge_in_r2scan_ev": -0.08, "notes_on_hse06": ["Here a carrier lies mainly on the film's atoms beyond the defect's first neighbours at charge +4, in a trap that the film has anyway or that the defect made."]}, {"charges": "+3/+2", "above_valence_edge_in_hse06_ev": 0.62, "below_conduction_edge_in_hse06_ev": 4.91, "above_valence_edge_in_r2scan_ev": 0.18}, {"charges": "+2/+1", "above_valence_edge_in_hse06_ev": 2.84, "below_conduction_edge_in_hse06_ev": 2.69, "above_valence_edge_in_r2scan_ev": 2.3}, {"charges": "+1/0", "above_valence_edge_in_hse06_ev": 2.28, "below_conduction_edge_in_hse06_ev": 3.25, "above_valence_edge_in_r2scan_ev": 1.57}, {"charges": "0/−1", "above_valence_edge_in_hse06_ev": 4.36, "below_conduction_edge_in_hse06_ev": 1.17, "above_valence_edge_in_r2scan_ev": 3.68}, {"charges": "+4/+2", "above_valence_edge_in_hse06_ev": 0.92, "below_conduction_edge_in_hse06_ev": 4.62, "above_valence_edge_in_r2scan_ev": 0.05, "notes_on_hse06": ["Here a carrier lies mainly on the film's atoms beyond the defect's first neighbours at charge +4, in a trap that the film has anyway or that the defect made."]}, {"charges": "+2/0", "above_valence_edge_in_hse06_ev": 2.56, "below_conduction_edge_in_hse06_ev": 2.97, "above_valence_edge_in_r2scan_ev": 1.94}], "vertical_levels": [{"from_charge": "+3", "to_charge": "+2", "above_valence_edge_in_hse06_ev": 2.26, "below_conduction_edge_in_hse06_ev": 3.27}, {"from_charge": "+2", "to_charge": "+3", "above_valence_edge_in_hse06_ev": -0.81, "below_conduction_edge_in_hse06_ev": 6.34, "notes_on_hse06": ["Here it lies within the valence band."]}, {"from_charge": "+2", "to_charge": "+1", "above_valence_edge_in_hse06_ev": 4.89, "below_conduction_edge_in_hse06_ev": 0.64}, {"from_charge": "+1", "to_charge": "+2", "above_valence_edge_in_hse06_ev": 0.21, "below_conduction_edge_in_hse06_ev": 5.32}, {"from_charge": "+1", "to_charge": "0", "above_valence_edge_in_hse06_ev": 4.04, "below_conduction_edge_in_hse06_ev": 1.49}, {"from_charge": "0", "to_charge": "+1", "above_valence_edge_in_hse06_ev": 0.66, "below_conduction_edge_in_hse06_ev": 4.87}, {"from_charge": "−1", "to_charge": "0", "above_valence_edge_in_hse06_ev": 1.38, "below_conduction_edge_in_hse06_ev": 4.15}], "u_by_charge_in_hse06_ev": {"+2": 2.22, "+1": -0.56, "0": 2.08}, "states_in_hse06": [{"charge": "+4", "unpaired_electrons": 0, "carriers": "some trapped elsewhere in the film", "lowest_of_the_charges_tried_at_fermi_levels": "below 0.92 eV", "formation_energy_in_r2scan_ev": -1.56, "correction_included_in_hse06_ev": 3.07, "bonds_of_the_added_Pt": "O at 2.01, O at 2.01, O at 2.06, O at 2.09 Å", "new_bonds_between_anions": ["O35–O58 at 1.44 Å"], "trapped_pairs": [{"what": "two holes, in a new bond", "mainly_on": [{"atom": "O35", "from_the_added_atom_angstrom": 4.3, "bonds": "O at 1.44, La at 2.38, La at 2.42, La at 2.48 Å"}, {"atom": "O58", "from_the_added_atom_angstrom": 3.8, "bonds": "O at 1.44, La at 2.52, La at 2.53, La at 2.57 Å"}]}], "other_minima": [{"uncorrected_energy_over_this_in_hse06_ev": 0.86, "unpaired_electrons": 0, "carriers": "on or beside the defect"}, {"uncorrected_energy_over_this_in_hse06_ev": 1.17, "unpaired_electrons": 2}], "unpaired_electrons_tried_in_either_method": [0, 2, 4], "starts": {"HSE06": 3, "r²SCAN": 20}, "largest_force_ev_per_angstrom": 0.019, "relaxed_positions_of_atoms_that_moved_over_0.15_angstrom": {"La1": [5.19, 4.18, 3.49], "La2": [4.51, 8.2, 9.12], "La3": [4.17, 10.28, 4.14], "La4": [0.3, 8.15, 4.05], "La5": [4.82, 3.94, 9.32], "La7": [5.72, -0.31, 11.57], "La8": [0.92, 4.47, 2.11], "La9": [8.25, 6.61, 8.34], "La10": [9.57, 0.92, 11.05], "La12": [2.21, 5.6, 6.04], "La13": [11.97, 4.06, 9.67], "La14": [10.38, 7.74, 0.73], "La15": [6.37, 6.42, 0.55], "La16": [3.24, 0.31, 8.61], "La17": [12.53, 11.48, 2.23], "La18": [9.39, 5.63, 3.89], "La19": [8.2, 3.28, 6.73], "La20": [7.81, 10.23, 2.95], "O21": [4.73, 10.33, 1.83], "O22": [6.3, 4.08, 1.33], "O23": [2.48, 7.38, 10.48], "O24": [6.21, 8.73, 4.03], "O25": [8.65, 5.89, 1.25], "O26": [8.46, 8.98, 7.34], "O27": [-0.17, 6.19, 5.3], "O28": [2.26, 9.71, 0.6], "O29": [11.89, 1.08, 7.06], "O30": [6.88, 7.92, 9.92], "O31": [4.58, 5.85, 10.79], "O32": [4.51, 2.06, 5.08], "O33": [2.42, 1.38, 0.76], "O34": [9.78, 2.99, 4.59], "O35": [11.27, 9.42, 2.16], "O36": [10.77, 8.93, 6.02], "O37": [3.04, 3.38, 2.47], "O38": [3.73, 2.54, 7.61], "O39": [2.53, 9.74, 9.63], "O40": [0.24, 4.66, 7.31], "O42": [10.57, 6.79, 7.96], "O43": [7.06, 6.09, 3.92], "O44": [-0.08, 0.82, 0.13], "O45": [4.35, 6.16, 7.85], "O46": [3.25, 8.3, 2.38], "O47": [9.34, 1.21, 7.04], "O48": [9.43, 8.06, 10.15], "O49": [12.05, 8.74, 10.86], "O50": [7.87, 8.82, 0.68], "O51": [4.59, 5.32, 5.43], "O52": [6.87, 2.92, 4.7], "O53": [9.55, 1.01, 2.95], "O54": [2.42, 4.75, 10.05], "O55": [4.72, 6.18, 2.25], "O56": [9.42, 5.27, 6.29], "O57": [11.85, 2.39, 2.98], "O58": [10.05, 9.08, 2.85], "O59": [1.78, 7.67, 7.45], "O60": [8.52, 7.89, 4.93], "O61": [10.86, 5.42, 0.04], "O62": [3.89, 9.44, 7.09], "O63": [7.98, 10.37, 10.37], "O64": [10.72, 2.12, 9.24], "O65": [0.7, 3.31, 0.1], "O66": [6.34, 7.15, 6.28], "O67": [2.43, 6.15, 0.95], "O68": [11.16, 6.46, 2.68], "O69": [6.48, 1.33, 6.75], "O70": [6.17, 0.26, 4.3], "O71": [4.94, 1.82, 1.75], "O72": [7.05, 4.72, 10.23], "O73": [6.47, 4.8, 7.4], "O74": [2.51, 8.59, 5.06], "O75": [7.86, 2.22, 9.3], "O76": [2.88, 0.71, 3.13], "O77": [1.39, 10.14, 6.95], "O78": [2.29, 3.43, 5.49], "O80": [10.26, 10.98, 8.66], "O81": [7.23, 1.54, 0.64], "O82": [5.32, -0.6, 9.36], "O83": [2.25, 6.11, 3.51], "O84": [5.3, 2.27, 10.93], "O85": [0.72, 10.78, 4.42], "O87": [2.56, 0.77, 6.11], "O89": [8.72, 10.45, 5.14], "O90": [4.74, 8.51, 11.54], "Si91": [6.01, 2.64, 0.7], "Si92": [6.89, 7.46, 4.74], "Si93": [2.98, 5.91, 10.98], "Si94": [1.11, 11.35, 5.85], "Si95": [3.21, 6.66, 2.35], "Si96": [10.62, 1.03, 8.07], "Si98": [5.43, 5.82, 6.69], "Si101": [2.45, 8.87, 6.64], "Si103": [3.77, 9.24, 1.14], "Si104": [1.84, 8.87, 10.79], "Si105": [1.28, 1.58, 11.37], "Si106": [9.19, 9.08, 5.9], "Si108": [8.07, 8.76, 10.68], "Si109": [10.92, 5.71, 6.79], "Pt111": [9.4, 1.01, 5.04]}}, {"charge": "+3", "unpaired_electrons": 1, "carriers": "on or beside the defect", "formation_energy_in_r2scan_ev": -1.64, "correction_included_in_hse06_ev": 1.88, "bonds_of_the_added_Pt": "O at 1.98, O at 2.01, O at 2.06, O at 2.07, O at 2.26 Å", "atoms_with_most_spin": [{"atom": "Pt111", "spin": 0.68}, {"atom": "O85", "spin": 0.19, "from_the_added_atom_angstrom": 2.3, "bonds": "Si at 1.58, Pt at 2.26, La at 2.54 Å"}], "other_minima": [{"uncorrected_energy_over_this_in_hse06_ev": 0.37, "unpaired_electrons": 1}, {"uncorrected_energy_over_this_in_hse06_ev": 0.89, "unpaired_electrons": 1, "carriers": "some trapped elsewhere in the film"}], "unpaired_electrons_tried_in_either_method": [1, 3], "starts": {"HSE06": 3, "r²SCAN": 21}, "largest_force_ev_per_angstrom": 0.029, "relaxed_positions_of_atoms_that_moved_over_0.15_angstrom": {"La2": [4.48, 8.4, 8.78], "La4": [0.43, 7.66, 4.11], "La6": [7.39, 10.9, 7.96], "La7": [5.5, -0.01, 11.42], "La9": [8.4, 6.7, 8.37], "La10": [9.66, 0.43, 11.44], "La11": [11.65, 8.77, 8.33], "La15": [6.3, 6.27, 0.85], "La17": [12.29, 11.09, 2.28], "La19": [8.37, 3.24, 6.98], "La20": [7.73, 10.46, 2.44], "O22": [6.59, 3.92, 1.91], "O26": [8.45, 9.01, 7.13], "O27": [0.36, 5.96, 5.74], "O28": [2.26, 9.62, 0.48], "O29": [11.95, 1.11, 7.52], "O30": [6.79, 8.19, 9.42], "O31": [4.51, 5.59, 10.82], "O34": [9.86, 2.84, 4.78], "O35": [11.68, 8.93, 2.36], "O36": [10.75, 8.65, 5.95], "O40": [0.09, 4.25, 7.52], "O41": [1.66, 1.58, 9.84], "O42": [10.82, 6.67, 8.11], "O43": [6.67, 6.29, 3.72], "O45": [4.57, 6.16, 8.04], "O46": [3.8, 7.92, 1.67], "O47": [9.38, 0.94, 7.18], "O48": [9.2, 8.04, 10.25], "O50": [7.26, 8.61, 0.52], "O51": [4.55, 5.31, 5.67], "O52": [6.87, 3.15, 4.94], "O53": [9.55, 0.96, 3.13], "O55": [4.42, 5.56, 1.98], "O56": [9.56, 5.28, 6.33], "O57": [11.82, 2.29, 2.95], "O58": [9.56, 10.25, 1.0], "O59": [2.17, 7.77, 7.01], "O60": [8.42, 7.76, 4.82], "O61": [10.85, 5.3, 0.31], "O64": [10.38, 1.96, 9.48], "O66": [6.22, 7.3, 6.19], "O68": [10.83, 6.17, 3.12], "O69": [6.69, 1.31, 6.76], "O73": [6.73, 4.97, 7.39], "O74": [2.5, 9.1, 4.58], "O77": [1.33, 10.17, 6.65], "O79": [9.74, 3.64, 2.24], "O80": [10.42, 10.73, 8.84], "O83": [2.13, 6.26, 3.12], "O85": [-0.02, 11.42, 4.63], "O87": [2.33, 0.97, 6.01], "O88": [9.31, 4.52, 9.05], "O89": [8.95, 10.24, 4.74], "O90": [4.67, 9.03, 11.02], "Si92": [6.74, 7.62, 4.64], "Si94": [0.89, 11.58, 5.91], "Si95": [3.12, 6.46, 1.89], "Si100": [3.26, 2.36, 6.04], "Si101": [2.56, 9.09, 6.19], "Si106": [9.21, 8.95, 5.7], "Si108": [7.78, 8.75, 10.62], "Si109": [11.07, 5.53, 6.93], "Pt111": [9.55, 0.82, 5.14]}}, {"charge": "+2", "unpaired_electrons": 0, "carriers": "on or beside the defect", "lowest_of_the_charges_tried_at_fermi_levels": "above 0.92 eV and below 2.56 eV", "formation_energy_in_r2scan_ev": -1.46, "correction_included_in_hse06_ev": 0.99, "bonds_of_the_added_Pt": "O at 1.99, O at 2.02, O at 2.06, O at 2.09 Å", "unpaired_electrons_tried_in_either_method": [0, 2], "starts": {"HSE06": 1, "r²SCAN": 13}, "largest_force_ev_per_angstrom": 0.011, "relaxed_positions_of_atoms_that_moved_over_0.15_angstrom": {"La2": [4.5, 8.31, 8.86], "La4": [0.44, 7.8, 4.14], "La6": [7.35, 10.96, 7.94], "La9": [8.42, 6.7, 8.34], "La10": [9.68, 0.43, 11.38], "La11": [11.65, 8.78, 8.37], "La17": [12.23, 11.1, 2.23], "La19": [8.37, 3.23, 6.91], "La20": [7.78, 10.52, 2.51], "O26": [8.35, 9.04, 7.12], "O28": [2.27, 9.71, 0.47], "O29": [11.88, 0.92, 7.29], "O30": [6.81, 8.09, 9.5], "O34": [9.78, 2.94, 4.76], "O35": [11.75, 8.89, 2.28], "O36": [10.7, 8.67, 6.02], "O40": [0.11, 4.27, 7.49], "O42": [10.83, 6.66, 8.17], "O43": [6.7, 6.28, 3.72], "O45": [4.63, 6.07, 8.07], "O46": [3.61, 8.03, 1.84], "O47": [9.29, 0.95, 7.19], "O48": [9.27, 8.08, 10.2], "O50": [7.4, 8.58, 0.54], "O51": [4.55, 5.25, 5.68], "O52": [6.82, 3.13, 4.88], "O53": [9.47, 1.03, 3.11], "O56": [9.6, 5.33, 6.33], "O57": [11.79, 2.3, 3.02], "O58": [9.63, 10.32, 1.01], "O59": [2.37, 7.68, 7.22], "O60": [8.41, 7.79, 4.83], "O64": [10.48, 1.96, 9.36], "O66": [6.2, 7.27, 6.18], "O68": [10.84, 6.23, 3.15], "O69": [6.57, 1.36, 6.78], "O73": [6.77, 4.96, 7.34], "O77": [1.47, 10.03, 6.74], "O79": [9.78, 3.68, 2.22], "O80": [10.39, 10.72, 8.8], "O85": [0.42, 10.87, 4.45], "O89": [8.92, 10.28, 4.75], "O90": [4.72, 8.91, 11.13], "Si92": [6.74, 7.61, 4.63], "Si96": [10.56, 0.83, 8.24], "Si106": [9.16, 9.0, 5.72], "Si108": [7.83, 8.73, 10.63], "Si109": [11.1, 5.58, 6.95], "Pt111": [9.39, 0.92, 5.13]}}, {"charge": "+1", "unpaired_electrons": 1, "carriers": "on or beside the defect", "formation_energy_in_r2scan_ev": 0.84, "correction_included_in_hse06_ev": 0.38, "bonds_of_the_added_Pt": "O at 2.03, O at 2.05, O at 2.27 Å", "atoms_with_most_spin": [{"atom": "Pt111", "spin": 0.72}, {"atom": "O85", "spin": 0.12, "from_the_added_atom_angstrom": 2.3, "bonds": "Si at 1.57, Pt at 2.27, La at 2.49 Å"}], "unpaired_electrons_tried_in_either_method": [1, 3], "starts": {"HSE06": 1, "r²SCAN": 15}, "largest_force_ev_per_angstrom": 0.03, "relaxed_positions_of_atoms_that_moved_over_0.15_angstrom": {"La4": [0.47, 7.7, 4.11], "La6": [7.61, 10.95, 8.04], "La9": [8.45, 6.65, 8.32], "La20": [7.85, 10.48, 2.47], "O22": [6.59, 3.94, 1.88], "O26": [8.4, 9.01, 7.02], "O27": [0.44, 5.93, 5.7], "O28": [2.31, 9.58, 0.42], "O29": [12.04, 0.97, 7.75], "O31": [4.56, 5.58, 10.82], "O32": [4.53, 1.57, 5.28], "O35": [11.83, 8.98, 2.36], "O36": [10.72, 8.47, 5.97], "O42": [10.89, 6.62, 8.13], "O45": [4.64, 6.11, 8.07], "O46": [3.82, 7.92, 1.7], "O47": [9.51, 1.41, 7.51], "O48": [9.32, 8.09, 10.13], "O50": [7.38, 8.5, 0.47], "O51": [4.52, 5.33, 5.67], "O52": [6.63, 3.07, 4.93], "O55": [4.42, 5.54, 1.95], "O58": [9.64, 10.15, 0.99], "O59": [2.31, 7.68, 7.07], "O60": [8.38, 7.62, 4.86], "O64": [10.66, 1.92, 9.85], "O66": [6.12, 7.34, 6.15], "O68": [10.88, 6.3, 3.01], "O69": [6.82, 1.18, 6.69], "O70": [6.43, 0.41, 4.17], "O73": [6.79, 5.02, 7.25], "O74": [2.55, 9.01, 4.65], "O77": [1.32, 10.04, 6.72], "O78": [2.67, 3.51, 5.32], "O82": [5.23, -0.3, 9.18], "O83": [2.15, 6.24, 3.11], "O85": [-0.06, 11.32, 4.79], "O89": [9.17, 9.95, 4.36], "O90": [4.76, 8.96, 11.03], "Si92": [6.72, 7.57, 4.61], "Si94": [0.87, 11.49, 6.06], "Si95": [3.12, 6.45, 1.88], "Si96": [10.64, 0.95, 8.59], "Si101": [2.6, 9.03, 6.26], "Si106": [9.21, 8.87, 5.61], "Si108": [7.88, 8.74, 10.61], "Pt111": [9.52, 0.22, 5.84]}}, {"charge": "0", "unpaired_electrons": 0, "carriers": "on or beside the defect", "lowest_of_the_charges_tried_at_fermi_levels": "above 2.56 eV and below 4.36 eV", "formation_energy_in_r2scan_ev": 2.41, "bonds_of_the_added_Pt": "O at 2.02, O at 2.03, La at 2.95 Å", "unpaired_electrons_tried_in_either_method": [0, 2], "starts": {"HSE06": 1, "r²SCAN": 23}, "largest_force_ev_per_angstrom": 0.015, "relaxed_positions_of_atoms_that_moved_over_0.15_angstrom": {"La6": [7.57, 11.06, 7.93], "La9": [8.45, 6.63, 8.29], "O26": [8.32, 8.95, 7.14], "O30": [6.89, 8.01, 9.54], "O36": [10.66, 8.45, 6.1], "O42": [10.9, 6.58, 8.22], "O47": [9.43, 1.34, 7.48], "O48": [9.39, 8.12, 10.09], "O50": [7.55, 8.51, 0.51], "O60": [8.33, 7.62, 4.99], "O73": [6.84, 4.98, 7.23], "O89": [9.23, 9.85, 4.34], "O90": [4.82, 8.78, 11.18], "Si106": [9.16, 8.91, 5.73], "Pt111": [9.36, 0.09, 5.89]}}, {"charge": "−1", "unpaired_electrons": 1, "carriers": "on or beside the defect", "lowest_of_the_charges_tried_at_fermi_levels": "above 4.36 eV", "formation_energy_in_r2scan_ev": 6.1, "correction_included_in_hse06_ev": -0.17, "bonds_of_the_added_Pt": "O at 2.13, Si at 2.27, La at 3.00 Å", "atoms_with_most_spin": [{"atom": "Pt111", "spin": 0.64}], "other_minima": [{"uncorrected_energy_over_this_in_hse06_ev": 0.16, "unpaired_electrons": 1}], "unpaired_electrons_tried_in_either_method": [1], "starts": {"HSE06": 2, "r²SCAN": 27}, "largest_force_ev_per_angstrom": 0.03, "relaxed_positions_of_atoms_that_moved_over_0.15_angstrom": {"La3": [4.06, 10.41, 3.99], "La4": [0.62, 7.89, 4.12], "La6": [7.59, 11.04, 8.1], "La7": [5.46, -0.01, 11.46], "La9": [8.47, 6.65, 8.36], "La10": [9.63, 0.51, 11.71], "La11": [11.45, 9.0, 8.36], "La17": [12.18, 11.28, 2.5], "La18": [9.04, 5.52, 3.89], "La20": [7.79, 10.51, 2.61], "O21": [4.59, 10.41, 1.66], "O26": [8.52, 9.12, 7.13], "O28": [2.24, 9.73, 0.36], "O29": [11.96, 0.29, 7.91], "O30": [6.86, 8.12, 9.46], "O32": [4.4, 1.43, 5.43], "O34": [9.35, 3.15, 4.48], "O35": [11.82, 9.01, 2.31], "O36": [10.72, 8.55, 5.89], "O37": [2.84, 3.43, 2.4], "O40": [0.2, 4.34, 7.51], "O42": [10.86, 6.74, 8.14], "O47": [9.41, 1.23, 7.59], "O48": [9.24, 8.06, 10.25], "O49": [12.04, 8.46, 10.72], "O50": [7.29, 8.49, 0.54], "O51": [4.58, 5.32, 5.72], "O52": [6.5, 3.01, 4.94], "O58": [9.5, 10.14, 1.06], "O59": [2.64, 7.56, 7.41], "O60": [8.37, 7.77, 4.87], "O63": [7.67, 10.36, 10.53], "O64": [10.71, 1.88, 9.79], "O66": [6.17, 7.35, 6.23], "O68": [10.92, 6.37, 3.06], "O69": [6.77, 1.19, 6.71], "O70": [6.26, 0.38, 4.19], "O74": [3.0, 8.35, 4.86], "O76": [2.69, 0.8, 3.0], "O77": [1.39, 9.68, 6.6], "O78": [2.68, 3.49, 5.28], "O80": [10.02, 10.76, 9.13], "O84": [5.56, 2.54, 11.32], "O85": [1.53, 10.43, 4.31], "O87": [2.06, 0.98, 6.27], "O89": [9.03, 10.24, 4.64], "O90": [4.72, 8.89, 11.14], "Si94": [0.89, 11.1, 5.71], "Si96": [10.59, 0.8, 8.61], "Si99": [6.06, 1.51, 5.3], "Si101": [2.78, 8.77, 6.37], "Si103": [3.76, 9.31, 0.84], "Si106": [9.2, 8.98, 5.66], "Si108": [7.81, 8.72, 10.67], "Pt111": [10.55, 0.35, 5.26]}}]}